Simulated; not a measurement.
{"formula": "Ni4CuAl5", "space_group": "P4/mmm", "property": "plasma frequency and Fermi velocity", "method": {"name": "r²SCAN", "program": "The DFT code and BoltzTraP2 26.3.1", "known_error": "In our tests on 28 metals, its plasma frequencies missed the measured ones by 13% in the median and were mostly too high, most of all in the magnets Fe and FeSn, at 1.7 and 2.6 times the measured."}, "notes": ["BoltzTraP2 interpolated the bands from 429 irreducible k-points. The sums over the Fermi surface are at 300 K, without spin–orbit coupling. The plasma frequency is Drude's, unscreened. All electrons are taken to have one mean free path λ, which isn't calculated. Correlations that make electrons heavier are left out."], "values": {"plasma_frequency_eV": 6.37, "rms_fermi_velocity_1e5_m_per_s": 7.5, "resistivity_times_mean_free_path_1e-16_ohm_m2": 9.36, "lowest_plasma_frequency_eV": 5.76, "highest_plasma_frequency_eV": 6.66, "resistivity_times_mean_free_path_along_best_axis_1e-16_ohm_m2": 8.55, "resistivity_times_mean_free_path_along_worst_axis_1e-16_ohm_m2": 11.5}, "structure": {"cell": {"a": 2.877, "c": 14.444}, "sites": [["Ni", "2g", 0, 0, 0.2034], ["Ni", "2g", 0, 0, 0.4012], ["Cu", "1a", 0, 0, 0], ["Al", "1d", 0.5, 0.5, 0.5], ["Al", "2h", 0.5, 0.5, 0.1074], ["Al", "2h", 0.5, 0.5, 0.3033]], "relaxed_in": "r²SCAN", "starting_structure": "a calculated one from the Alexandria database"}, "ground_state": {"method": "r²SCAN", "program": "dft", "energy_above_hull_meV_per_atom": 9, "magnetic_order": "none"}, "notes_on_the_results": {"notes": ["The plasma frequency is 6.66 eV in the ab plane and 5.76 along c, with a root mean square of 6.37. On their own k-mesh, these sums have 0.33 states per eV and atom at the Fermi level.", "The resistivity times λ is 8.55 × 10⁻¹⁶ Ω m² in the ab plane and 11.5 along c, with a harmonic mean of 9.36."]}, "run_times": {"this_property": ["r²SCAN single point with band energies (10 atoms, 392 k-points, bands at 77 k-points): 15 s on 4 vCPUs (AMD EPYC).", "r²SCAN single point with band energies, 4 runs (10 atoms, 392 k-points): from 9 s (bands at 180 k-points) to 15 s (bands at 429 k-points) on 16 vCPUs (AMD EPYC), summing to 46 s.", "BoltzTraP2, band interpolation and Boltzmann transport, 3 runs (10 atoms, 6 bands): from 16 s (77 irreducible k-points) to 17 s (429 irreducible k-points) on 4 vCPUs (AMD EPYC), summing to 49 s.", "Together these used 17 vCPU-minutes."]}}